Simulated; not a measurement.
{"formula": "W2C", "space_group": "Pbcn", "property": "phonon spectrum", "method": {"name": "harmonic phonons by finite displacements in r²SCAN", "program": "The DFT code for the forces and phonopy 4.13 for the interpolation, with our own scripts for the force constants and sums", "known_error": "In our tests on crystals that r²SCAN makes metals without moments, the entropy at 298 K was typically 2% from the measured one and at worst 13% too low (13 crystals), the highest optical frequency at Γ, without any longitudinal shift, typically 4% and at worst 14% (14), and the zone's boundary wasn't tested."}, "notes": ["The force constants are from frozen waves at 9 distinct wavevectors, on a superlattice that is at least 14 Å across.", "The electrons are smeared by 0.15 eV, which weakens any anomaly that comes from the Fermi surface.", "The sums over the modes are given whether or not the crystal survives to each temperature, and leave out anharmonicity, thermal expansion and the electrons' part.", "The k-points can move a metal's low modes far: in our tests a denser mesh raised one by half in one metal, and made a large imaginary one real in another.", "An instability that the Fermi surface causes between the calculated wavevectors could be missed, as could a weak one to a uniform strain.", "The Debye temperature is that of a Debye spectrum with the same mean frequency, and can lie far from the usual one, which rests on the sound waves.", "The dispersion's lines are in the reciprocal axes of the conventional cell, and run from Γ up to the wave that doubles the primitive cell. A point with * is interpolated, which is least sure for the lowest branches, and can make a real mode imaginary.", "Wavevectors q are in the reciprocal axes of the conventional cell.", "The values leave out spin–orbit coupling."], "values": {"has_imaginary_modes": false, "highest_frequency_cm-1": 734, "optical_frequencies_at_gamma_cm-1": [99, 102, 118, 122, 125, 125, 127, 134, 134, 138, 144, 144, 148, 150, 152, 157, 167, 186, 190, 194, 241, 627, 632, 642, 646, 647, 673, 683, 692, 694, 720, 723, 734], "frequencies_at_zone_boundary_cm-1": {"q = (0, 1/2, 0)": [79, 79, 91, 91, 103, 103, 121, 121, 123, 123, 135, 135, 140, 140, 148, 148, 153, 153, 165, 165, 168, 168, 225, 225, 623, 623, 640, 640, 677, 677, 685, 685, 705, 705, 720, 720], "q = (1/2, 0, 0)": [84, 84, 84, 84, 102, 102, 108, 108, 136, 136, 139, 139, 142, 142, 144, 144, 158, 158, 161, 161, 194, 194, 203, 203, 629, 629, 636, 636, 667, 667, 675, 675, 707, 707, 709, 709], "q = (0, 0, 1/2)": [87, 87, 90, 90, 102, 102, 119, 119, 136, 136, 138, 138, 144, 144, 146, 146, 150, 150, 165, 165, 170, 170, 218, 218, 629, 629, 634, 634, 661, 661, 681, 681, 694, 694, 731, 731], "q = (1/2, 1/2, 0)": [93, 93, 108, 108, 109, 109, 111, 111, 116, 116, 138, 138, 139, 139, 148, 148, 160, 160, 176, 176, 200, 200, 205, 205, 626, 626, 629, 629, 667, 667, 673, 673, 702, 702, 722, 722], "q = (1/2, 0, 1/2)": [96, 96, 96, 96, 105, 105, 105, 105, 130, 130, 130, 130, 139, 139, 139, 139, 154, 154, 154, 154, 205, 205, 205, 205, 638, 638, 638, 638, 688, 688, 688, 688, 707, 707, 707, 707], "q = (1/2, 1/2, 1/2)": [98, 98, 98, 98, 108, 108, 108, 108, 132, 132, 132, 132, 142, 142, 142, 142, 153, 153, 153, 153, 206, 206, 206, 206, 636, 636, 636, 636, 685, 685, 685, 685, 719, 719, 719, 719], "q = (0, 1/2, 1/2)": [104, 104, 104, 104, 114, 114, 114, 114, 131, 131, 131, 131, 148, 148, 148, 148, 155, 155, 155, 155, 199, 199, 199, 199, 630, 630, 630, 630, 675, 675, 675, 675, 712, 712, 712, 712]}, "dispersion_cm-1": {"(ζ, 0, 0)": {"ζ = 0": [0, 0, 0, 99, 101, 118, 122, 125, 125, 127, 134, 134, 138, 144, 144, 148, 150, 152, 157, 167, 186, 190, 194, 241, 627, 632, 642, 646, 647, 673, 683, 692, 695, 720, 723, 734], "ζ = 1/4*": [51, 55, 88, 99, 100, 103, 107, 119, 124, 133, 134, 139, 141, 143, 145, 146, 154, 155, 158, 159, 182, 195, 201, 227, 630, 631, 642, 643, 654, 670, 675, 696, 698, 703, 719, 726], "ζ = 1/2": [84, 84, 84, 84, 102, 102, 108, 108, 136, 136, 139, 139, 142, 142, 144, 144, 158, 158, 161, 161, 194, 194, 203, 203, 629, 629, 636, 636, 667, 667, 675, 675, 707, 707, 709, 709]}, "(0, ζ, 0)": {"ζ = 0": [0, 0, 0, 99, 101, 118, 122, 125, 125, 127, 134, 134, 138, 144, 144, 148, 150, 152, 157, 167, 186, 190, 194, 241, 627, 632, 642, 646, 647, 673, 683, 692, 695, 720, 723, 734], "ζ = 1/4*": [39, 46, 74, 97, 109, 110, 114, 118, 125, 131, 133, 136, 138, 145, 146, 147, 150, 151, 162, 166, 171, 184, 210, 235, 625, 628, 643, 644, 655, 674, 683, 690, 706, 711, 717, 730], "ζ = 1/2": [79, 79, 91, 91, 103, 103, 121, 121, 123, 123, 135, 135, 140, 140, 148, 148, 153, 153, 165, 165, 168, 168, 225, 225, 623, 623, 640, 640, 677, 677, 685, 685, 705, 705, 720, 720]}, "(0, 0, ζ)": {"ζ = 0": [0, 0, 0, 99, 101, 118, 122, 125, 125, 127, 134, 134, 138, 144, 144, 148, 150, 152, 157, 167, 186, 190, 194, 241, 627, 632, 642, 646, 647, 673, 683, 692, 695, 720, 723, 734], "ζ = 1/4*": [51, 53, 87, 100, 100, 114, 116, 119, 123, 128, 136, 138, 140, 143, 147, 148, 149, 154, 160, 162, 178, 189, 198, 236, 627, 633, 639, 642, 648, 668, 684, 684, 688, 720, 727, 727], "ζ = 1/2": [87, 87, 90, 90, 102, 102, 119, 119, 136, 136, 138, 138, 144, 144, 146, 146, 150, 150, 165, 165, 170, 170, 218, 218, 629, 629, 634, 634, 661, 661, 681, 681, 694, 694, 731, 731]}}, "density_of_states": {"bin_width_cm-1": 40, "percent_of_modes": [0, 2, 20, 30, 8, 6, 0, 0, 0, 0, 0, 0, 0, 0, 0, 10, 7, 13, 3]}, "mean_frequency_cm-1": 317, "mean_frequency_by_element_cm-1": {"W": 145, "C": 661}, "debye_temperature_of_the_mean_frequency_K": 609, "widest_gap_cm-1": 381, "branch_groups": [{"branches": 24, "range_cm-1": [0, 241], "kinetic_energy_percent": {"W": 99}}, {"branches": 12, "range_cm-1": [622, 734], "kinetic_energy_percent": {"C": 97}}], "zero_point_energy_meV_per_atom": 59.0, "vibrational_free_energy_meV_per_atom": {"50 K": 59, "100 K": 56, "200 K": 42, "298 K": 19, "600 K": -87, "1000 K": -283}, "vibrational_entropy_J_per_K_mol_atoms": {"50 K": 2.2, "100 K": 8.4, "200 K": 18.4, "298 K": 25.7, "600 K": 40.8, "1000 K": 53.0}, "isochoric_heat_capacity_J_per_K_mol_atoms": {"50 K": 5.6, "100 K": 12.0, "200 K": 16.8, "298 K": 19.7, "600 K": 23.2, "1000 K": 24.3}, "isochoric_specific_heat_at_298_K_J_per_g_K": 0.155, "mean_on_site_force_constant_N_per_m": {"W": 280, "C": 315}, "rms_displacement_along_one_axis_at_298_K_Å": {"W": 0.052, "C": 0.059}, "rms_displacement_along_one_axis_at_0_K_Å": {"W": 0.027, "C": 0.048}, "rms_displacement_by_axis_at_298_K_Å": {"W": {"a": 0.051, "b": 0.054, "c": 0.052}, "C": {"a": 0.062, "b": 0.057, "c": 0.057}}}, "measured": ["Measured on W2C (phase not stated): Debye temperature 330 K.", "Measured on W2C (β): standard entropy 81.6 J/(mol K) (single crystal).", "Measured on W2C (phase not stated): standard entropy 19.5 cal/(mol K), or 27.2 J/(K·mol of atoms) (298 K).", "Measured on W2C (phase not stated): standard entropy 19.113 cal/(mol K) (298 K)."], "structure": {"cell": {"a": 4.716, "b": 6.079, "c": 5.207}, "sites": [["W", "8d", 0.244, 0.1232, 0.0811], ["C", "4c", 0, 0.3788, 0.25]], "relaxed_in": "r²SCAN", "starting_structure": "a calculated one from the Materials Project"}, "ground_state": {"method": "r²SCAN", "program": "dft", "energy_above_hull_meV_per_atom": 110, "magnetic_order": "none"}, "notes_on_the_results": {"notes": ["The zone's boundary is listed only where a wave doubles the cell. The softest mode there has 98% of its kinetic energy on W. W moves furthest."]}, "run_times": {"this_property": ["r²SCAN single point (12 atoms, 576 k-points): 37 s on 4 vCPUs (AMD EPYC).", "r²SCAN single point, 63 runs: from 26 s (12 atoms, 576 k-points) to 3.2 min (48 atoms, 144 k-points) on 16 vCPUs (AMD EPYC), summing to 91 min.", "phonopy, phonon spectrum and thermal properties from given force constants (12 atoms): 2 s on 4 vCPUs (AMD EPYC).", "phonopy, phonon density of states from given force constants (12 atoms): 2 s on 4 vCPUs (AMD EPYC).", "phonopy, phonon dispersion from given force constants (12 atoms): 2 s on 4 vCPUs (AMD EPYC).", "Together these used 24 vCPU-hours."]}}